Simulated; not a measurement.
{"formula": "BiSc4N3", "space_group": "P6_3/mmc", "property": "relaxed structure and formation energy", "method": {"name": "r²SCAN", "program": "dft", "known_error": "On compounds other than oxides and halides in our tests, it missed measured formation enthalpies by 0.06 eV per atom and volumes by 1.6% on average. Its competing phases and elements may have used any of our builds. Put on one zero, their energies agreed within 0.13 meV per atom in nine of ten, but about one magnetic run in fifty ended in another state."}, "notes": ["A learned potential took the relaxation's first steps, and DFT finished it. No distortion of lower symmetry was looked for, except any that an order of spins or orbitals brings, so the crystal may be unstable against one.", "The values with spin–orbit coupling rest on a further run, with no atom moved. All the others leave it out.", "The hull is built from a list of measured and predicted phases of these elements, in the same method. Most of those were relaxed by a learned potential and then loosely by DFT, which in a few left the potential's cell as it was.", "In our tests the cohesive energies of 22 transition metals missed by 0.4 eV per atom on average, and a compound carries its elements' errors in proportion.", "Without spin–orbit coupling, which lowers free atoms of Tl, Pb, Bi and Po, the cohesive energy is too high.", "The states at the Fermi level are averaged over about 0.1 eV.", "A label such as Sc1 counts that element's sites, in the structure's order.", "The formation energy is relative to rhombohedral Bi, hcp Sc (ferromagnetic in r²SCAN, unlike the real metal; the moments lower that metal by about 40 meV per Sc atom) and N₂ molecules.", "Our list of phases has no other structure of this formula, so none was compared."], "structure": {"cell": {"a": 3.29, "c": 24.585}, "sites": [["Bi", "2c", "1/3", "2/3", 0.25], ["Sc", "4e", 0, 0, 0.15], ["Sc", "4f", "1/3", "2/3", 0.05], ["N", "2a", 0, 0, 0], ["N", "4f", "1/3", "2/3", 0.6072]], "relaxed_in": "r²SCAN", "before_relaxation": {"source": "a calculated one from the Open Quantum Materials Database", "space_group": "P6_3/mmc", "cell": {"a": 3.287, "c": 24.623}, "sites": [["Bi", "2c", "1/3", "2/3", 0.25], ["Sc", "4e", 0, 0, 0.1499], ["Sc", "4f", "1/3", "2/3", 0.05], ["N", "2a", 0, 0, 0], ["N", "4f", "1/3", "2/3", 0.6071]]}}, "values": {"formation_energy_eV_per_atom": -1.718, "energy_above_hull_meV_per_atom": 129, "cohesive_energy_eV_per_atom": 5.81, "band_gap_eV": 0.0, "states_at_fermi_level_per_eV_per_atom": 0.32, "unenhanced_sommerfeld_coefficient_mJ_per_K2_per_mol_of_atoms": 0.76, "density_g_per_cm3": 6.21, "volume_Å3_per_atom": 14.41, "magnetic_order": "none", "formation_energy_with_spin_orbit_eV_per_atom": -1.709, "band_gap_with_spin_orbit_eV": 0.0, "states_at_fermi_level_with_spin_orbit_per_eV_per_atom": 0.32, "dimensions_of_bonding": 3, "is_polar": false, "nearest_neighbours_Å": {"Sc–N": 2.17, "Bi–Sc": 3.11}, "neighbours": {"Bi": "6 Sc at 3.11 Å and 6 Bi at 3.29 Å [anticuboctahedron]", "Sc1": "3 N at 2.17 Å, 9 Sc (3 at 3.11 and 6 at 3.29 Å) and 3 Bi at 3.11 Å", "Sc2": "6 N (3 at 2.26 and 3 at 2.36 Å) and 12 Sc (6 at 3.11 and 6 at 3.29 Å) [ScN₆ octahedron]", "N1": "6 Sc at 2.26 Å", "N2": "6 Sc (3 at 2.17 and 3 at 2.36 Å)"}, "lowest_mixture_of_other_formulas": [{"formula": "ScN", "space_group": "Fm-3m", "share_of_atoms": 0.75, "formation_energy_eV_per_atom": -2.18, "structure_is_from": "the Materials Project"}, {"formula": "ScBi", "space_group": "P6_3/mmc", "share_of_atoms": 0.25, "formation_energy_eV_per_atom": -0.85, "structure_is_from": "our own calculations"}], "energy_above_that_mixture_meV_per_atom": 129}, "notes_on_the_results": {"notes": ["Through its 3 N, Sc1 shares edges with 3 Sc, and corners with 9 Sc (Sc–N–Sc 98 to 173°). Through its 6 N, Sc2 shares edges with 12 Sc, and corners with 6 Sc (Sc–N–Sc 173 to 180°). That count leaves out Bi.", "No lower state came from starting with parallel or opposed spins."]}, "run_times": {"relaxation_and_ground_state": ["The learned potential PET-MAD, first guess at the structure, which DFT may not use (16 atoms): 12 s on 4 vCPUs (AMD EPYC).", "r²SCAN single point, 9 runs (16 atoms): from 7 s (242 k-points, light settings) to 20 s (242 k-points, spin-polarised, light settings) on 4 vCPUs (AMD EPYC), summing to 2.0 min.", "r²SCAN single point, 3 runs (32 atoms, 108 k-points, spin-polarised, light settings): 26 to 36 s each on 16 vCPUs (AMD EPYC), summing to 90 s.", "r²SCAN relaxation (16 atoms, 242 k-points, 5 steps): 10 s on 16 vCPUs (AMD EPYC).", "r²SCAN single point with band energies (16 atoms, 288 k-points, bands at 106 k-points): 11 s on 16 vCPUs (AMD EPYC).", "r²SCAN single point with density of states (16 atoms, 162 k-points, 1,296-point k-mesh for the density of states): 12 s on 16 vCPUs (AMD EPYC).", "r²SCAN+SOC single point with density of states (16 atoms, 162 k-points, 1,296-point k-mesh for the density of states): 36 s on 16 vCPUs (AMD EPYC).", "Together these used 51 vCPU-minutes."]}}